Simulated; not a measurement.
{"formula": "Sr5Ge2Si", "space_group": "I4/mcm", "property": "plasma frequency and Fermi velocity", "method": {"name": "r²SCAN", "program": "The DFT code and BoltzTraP2 26.3.1", "known_error": "In our tests on 28 metals, its plasma frequencies missed the measured ones by 13% in the median and were mostly too high, most of all in the magnets Fe and FeSn, at 1.7 and 2.6 times the measured."}, "notes": ["BoltzTraP2 interpolated the bands from 301 irreducible k-points. The sums over the Fermi surface are at 300 K, without spin–orbit coupling. The plasma frequency is Drude's, unscreened. All electrons are taken to have one mean free path λ, which isn't calculated. Correlations that make electrons heavier are left out."], "caution": "Some of these results are doubtful; see the notes after them.", "values": {"plasma_frequency_eV": 1.18, "rms_fermi_velocity_1e5_m_per_s": 2.47, "resistivity_times_mean_free_path_1e-16_ohm_m2": 91.7, "lowest_plasma_frequency_eV": 0.56, "highest_plasma_frequency_eV": 1.4, "resistivity_times_mean_free_path_along_best_axis_1e-16_ohm_m2": 64.8, "resistivity_times_mean_free_path_along_worst_axis_1e-16_ohm_m2": 541}, "structure": {"cell": {"a": 8.15, "c": 15.762}, "sites": [["Sr", "4c", 0, 0, 0], ["Sr", "16l", 0.1799, 0.6799, 0.1398], ["Ge", "8h", 0.3872, 0.8872, 0], ["Si", "4a", 0, 0, 0.25]], "relaxed_in": "r²SCAN", "starting_structure": "a calculated one from the Alexandria database"}, "ground_state": {"method": "r²SCAN", "program": "dft", "energy_above_hull_meV_per_atom": 35, "magnetic_order": "none"}, "notes_on_the_results": {"notes": ["The plasma frequency is 1.40 eV in the ab plane and 0.56 along c, with a root mean square of 1.18. On their own k-mesh, these sums have 0.29 states per eV and atom at the Fermi level.", "The resistivity times λ is 64.8 × 10⁻¹⁶ Ω m² in the ab plane and 541 along c, with a harmonic mean of 91.7.", "In this method it has few carriers, whose number rests on a slight overlap of the bands, so these figures are only rough."]}, "run_times": {"this_property": ["r²SCAN single point with band energies, 7 runs (16 atoms, 5×5×5 k-mesh): from 9 s (bands at 20 k-points) to 45 s (bands at 320 k-points) on 16 vCPUs (AMD EPYC), summing to 3.0 min.", "BoltzTraP2, band interpolation and Boltzmann transport, 4 runs (16 atoms, 6 bands): from 3 s (20 irreducible k-points) to 4 s (301 irreducible k-points) on 4 vCPUs (AMD EPYC), summing to 13 s.", "Together these used 49 vCPU-minutes."]}}